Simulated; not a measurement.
{"material": "amorphous SiO₂/largely crystalline HfO₂ with an oxide layer of 75% Po and 25% La", "family": "dipole layers between amorphous silica and largely crystalline hafnia", "design": {"dopant": "La", "codopant": "Po", "share": 75}, "added_cations_1e14_per_cm2": {"La": 1.81, "Po": 5.44}, "method": "Learned potentials made this structure. NEP89 quenched the two films, and PET-MAD relaxed them, and then, with every mass set to 25 u, melted the middle of the stack at 5000 K, held it at 3200 K for 4.5 ps, cooled it to 1400 K in 9 ps and then to 100 K, and relaxed it. r²SCAN at 500 eV (PAW, Γ point, dipole correction) then relaxed it for up to 12 steps, towards 0.12 eV/Å. Atoms tagged 0 stayed where the potentials put them, and those tagged 2 moved as one body. The undoped stacks' and crystalline oxides' values were calculated beforehand in the DFT code, with the same PAW files. A threshold shift is the vacuum step of a blank, which is the same stack with a layer of HfO₂, less this stack's.", "check_against_measurements": "This method missed its check: for six elements, differences between mean shifts were 0.32 V off, where 0.25 was allowed and predicting no change gives 0.44. That supports a large change's direction, and not its size. The other quantities are unchecked. No measured shift was compared for Po.", "limits": "There is no silicon channel, gate metal or fixed charge, and the layer was put at the interface by hand. The potentials have no explicit long-range electrostatics. PET-MAD's energies favour large dipoles more than r²SCAN's do, so it probably exaggerates differences between layers. The slab's free faces can set its gap. The melt's height is fixed by an assumed volume for each oxide, which the added thickness mostly repeats.", "note": "This is one small glass. Its step scatters from glass to glass by 0.6 to 1.2 V, depending on the layer, so only the mean of many is a prediction. A state's shares are as the DFT code divides it among the atoms, and another division would give other shares.", "zero_of_the_shifts": "The blank only adds HfO₂ to HfO₂, which should shift nothing, yet its vacuum step lies 0.26 ± 0.05 V from that of the stack with no layer, for an unknown cause. So the zero of these shifts is unsure by about that much, and those from the blank were mostly more negative than the measured ones.", "threshold_shift_of_all_cells_V": {"mean": -0.697, "standard_error": 0.066, "cells": 127, "mean_from_the_stack_with_no_layer": -0.438}, "r2SCAN": {"vacuum_step_hafnia_less_silica_eV": -1.107, "slab_gap_eV": 2.761, "highest_filled_state_shares": {"Si": 0.0, "O": 0.94, "Hf": 0.05, "Po": 0.01, "La": 0.0}, "lowest_empty_state_shares": {"Si": 0.01, "O": 0.42, "Hf": 0.01, "Po": 0.55, "La": 0.01}, "threshold_shift_V": -0.671, "largest_force_left_eV_per_angstrom": 0.288, "dopants": {"La": {"effective_coordination_number": 5.53, "oxygen_bond_angstrom": 2.405, "share_of_its_oxygens_on_Si": 0.45, "share_of_its_oxygens_on_Hf": 0.36}, "Po": {"effective_coordination_number": 3.47, "oxygen_bond_angstrom": 2.047, "share_of_its_oxygens_on_Si": 0.12, "share_of_its_oxygens_on_Hf": 0.44}}, "Si_O_Si_bridges": 42, "oxygens_on_one_Si": 12, "O_O_bonds": 0}, "structure_from_the_learned_potentials": {"cell_angstrom": [10.5, 10.5, 30.0], "elements": "Si O O Si O O O O O O O O O O Si O O O O Si O Si O Si O O O Si O O Si O Si Si O O O O O Si O O Si Si Si Si Si O O O O O O Si Si O O O Si Si Si Si O O O O O O Si Si O O O O O Hf O O Hf Hf O O O Hf Hf O Hf O Hf O O Hf O O O O O O O O O O Hf Hf O Hf O Hf Hf Hf O O Hf O O O O O O O O Hf O O O O O O Hf O O Hf O Hf Hf O Hf O Hf Hf Hf O O O Po La O O Po O O O O Po O O Po Po O La Po O O O O O O", "tags": "01100000110010110111111101010010011001101110101111100110110000110000011012222112121222122211122222122121112111112111221112112121122211112221212211111111111111111111111", "positions_angstrom": [[5.218, 5.362, 8.133], [5.345, 8.424, 19.585], [8.398, 3.667, 9.537], [4.324, 3.213, 6.244], [1.137, 1.319, 6.06], [6.629, 0.207, 6.262], [0.399, 10.289, 8.214], [4.559, 6.758, 7.574], [0.465, 4.347, 9.724], [9.016, 7.352, 18.694], [2.836, 3.386, 5.602], [2.194, 7.564, 6.79], [0.781, 8.485, 10.279], [7.838, 1.337, 8.38], [1.093, 2.883, 9.41], [9.14, 6.038, 10.365], [4.456, 1.588, 6.373], [8.93, 9.411, 9.668], [5.657, 8.876, 10.172], [0.801, 2.631, 14.718], [5.397, 5.612, 9.702], [4.484, 9.742, 9.497], [3.677, 0.03, 10.62], [4.088, 3.017, 19.886], [0.028, 6.51, 5.642], [8.245, 1.277, 10.871], [10.154, 7.907, 7.795], [0.602, 8.808, 11.892], [5.563, 3.87, 5.368], [4.366, 4.037, 7.667], [2.455, 2.365, 12.213], [4.326, 9.26, 6.421], [7.028, 4.199, 6.07], [9.465, 4.933, 9.291], [10.382, 7.717, 12.786], [3.38, 8.829, 8.786], [7.637, 2.713, 6.278], [7.465, 9.542, 11.92], [1.46, 7.084, 18.309], [1.472, 2.885, 6.338], [4.022, 6.072, 11.911], [7.199, 8.54, 14.43], [6.081, 8.7, 11.72], [0.607, 7.782, 6.472], [3.052, 5.124, 12.798], [0.201, 0.11, 6.593], [8.678, 10.199, 11.053], [5.842, 3.419, 14.649], [3.432, 1.826, 20.767], [0.242, 9.825, 20.984], [4.821, 9.301, 12.622], [1.792, 2.91, 7.93], [9.182, 0.542, 6.281], [5.504, 5.836, 11.302], [8.693, 2.09, 9.509], [9.522, 5.233, 7.691], [6.355, 7.122, 11.852], [2.058, 2.392, 10.624], [10.381, 8.952, 9.027], [7.81, 1.194, 6.778], [5.103, 0.162, 6.814], [3.623, 8.076, 7.36], [10.288, 1.914, 9.365], [3.258, 1.064, 12.805], [5.194, 0.178, 8.422], [0.514, 9.245, 5.757], [6.644, 5.122, 7.365], [0.252, 3.848, 5.865], [9.777, 5.136, 6.104], [3.441, 10.095, 12.161], [1.127, 2.508, 13.108], [8.309, 4.967, 5.382], [5.817, 5.258, 18.871], [5.393, 8.429, 22.807], [5.394, 5.71, 22.623], [1.897, 6.964, 24.205], [1.896, 5.711, 22.623], [10.384, 1.308, 15.143], [9.052, 6.067, 20.517], [5.391, 1.709, 24.196], [7.205, 9.976, 20.93], [3.642, 0.416, 24.561], [1.278, 1.362, 18.669], [7.142, 9.547, 23.093], [0.144, 4.302, 23.111], [1.891, 3.184, 22.814], [10.228, 0.344, 17.206], [7.14, 2.856, 24.63], [8.89, 1.709, 24.199], [8.893, 3.187, 22.818], [5.653, 2.349, 19.857], [5.201, 0.153, 20.393], [6.879, 8.159, 17.194], [7.142, 8.111, 24.627], [1.887, 0.46, 22.61], [8.897, 5.715, 22.629], [8.89, 0.462, 22.61], [1.895, 8.431, 22.807], [6.241, 4.566, 11.881], [0.141, 2.856, 24.632], [5.392, 0.458, 22.609], [7.132, 4.728, 21.021], [3.643, 4.299, 23.103], [1.815, 0.573, 20.524], [1.489, 4.353, 18.931], [10.466, 3.132, 19.271], [3.645, 8.113, 24.626], [1.7, 5.713, 20.345], [5.538, 6.273, 20.482], [7.213, 3.779, 19.214], [9.145, 10.073, 18.82], [7.342, 7.268, 20.503], [5.394, 6.963, 24.206], [3.475, 6.802, 20.09], [8.296, 0.296, 16.293], [8.426, 2.307, 19.902], [7.14, 0.414, 24.566], [3.646, 5.668, 24.578], [3.481, 9.71, 20.987], [3.862, 2.875, 18.246], [2.124, 2.604, 15.661], [3.644, 9.547, 23.089], [0.024, 4.484, 21.016], [3.83, 4.382, 20.763], [7.144, 5.668, 24.583], [9.731, 2.315, 17.539], [8.894, 8.434, 22.815], [6.497, 0.084, 18.64], [9.083, 0.572, 20.585], [5.394, 3.183, 22.811], [0.151, 5.668, 24.586], [1.89, 1.709, 24.198], [8.99, 4.722, 18.906], [2.722, 1.313, 17.072], [7.448, 8.759, 19.0], [0.258, 6.982, 20.68], [0.145, 9.549, 23.091], [0.138, 0.414, 24.566], [8.896, 6.966, 24.211], [5.564, 1.496, 17.685], [7.143, 4.301, 23.108], [4.118, 7.26, 17.101], [3.641, 2.857, 24.627], [0.148, 8.112, 24.625], [4.69, 4.701, 15.782], [9.84, 5.479, 12.524], [1.538, 5.355, 12.478], [3.511, 3.573, 12.48], [5.587, 8.184, 15.71], [1.637, 10.244, 16.772], [3.959, 0.319, 18.677], [0.247, 1.847, 20.851], [10.066, 10.14, 11.915], [3.361, 8.318, 18.665], [10.003, 8.781, 16.376], [3.361, 5.365, 14.409], [10.288, 6.987, 17.177], [6.538, 2.739, 12.765], [8.265, 3.571, 13.209], [8.421, 2.865, 15.618], [8.628, 10.013, 14.454], [2.105, 9.224, 12.402], [7.472, 1.135, 13.991], [5.971, 6.192, 15.274], [6.721, 3.092, 17.33], [10.385, 3.955, 14.877], [4.511, 0.96, 16.17]]}, "structure_after_r2SCAN": {"cell_angstrom": [10.5, 10.5, 30.0], "elements": "Si O O Si O O O O O O O O O O Si O O O O Si O Si O Si O O O Si O O Si O Si Si O O O O O Si O O Si Si Si Si Si O O O O O O Si Si O O O Si Si Si Si O O O O O O Si Si O O O O O Hf O O Hf Hf O O O Hf Hf O Hf O Hf O O Hf O O O O O O O O O O Hf Hf O Hf O Hf Hf Hf O O Hf O O O O O O O O Hf O O O O O O Hf O O Hf O Hf Hf O Hf O Hf Hf Hf O O O Po La O O Po O O O O Po O O Po Po O La Po O O O O O O", "tags": "01100000110010110111111101010010011001101110101111100110110000110000011012222112121222122211122222122121112111112111221112112121122211112221212211111111111111111111111", "positions_angstrom": [[5.218, 5.362, 8.133], [5.371, 8.408, 19.686], [8.412, 3.668, 9.541], [4.324, 3.213, 6.244], [1.137, 1.319, 6.06], [6.629, 0.207, 6.262], [0.399, 10.289, 8.214], [4.559, 6.758, 7.574], [0.471, 4.363, 9.729], [9.042, 7.365, 18.79], [2.836, 3.386, 5.602], [2.194, 7.564, 6.79], [0.791, 8.496, 10.277], [7.838, 1.337, 8.38], [1.104, 2.9, 9.418], [9.145, 6.048, 10.359], [4.456, 1.588, 6.373], [8.936, 9.407, 9.681], [5.652, 8.899, 10.178], [0.82, 2.667, 14.779], [5.418, 5.618, 9.696], [4.476, 9.75, 9.496], [3.664, 0.045, 10.612], [4.104, 2.995, 19.97], [0.028, 6.51, 5.642], [8.254, 1.282, 10.867], [10.154, 7.907, 7.795], [0.608, 8.83, 11.887], [5.563, 3.87, 5.368], [4.366, 4.037, 7.667], [2.464, 2.418, 12.251], [4.326, 9.26, 6.421], [7.028, 4.199, 6.07], [9.468, 4.936, 9.29], [10.386, 7.745, 12.787], [3.38, 8.829, 8.786], [7.637, 2.713, 6.278], [7.469, 9.553, 11.932], [1.47, 7.176, 18.357], [1.472, 2.885, 6.338], [4.011, 6.074, 11.863], [7.217, 8.604, 14.506], [6.076, 8.73, 11.724], [0.607, 7.782, 6.472], [3.106, 5.171, 12.861], [0.201, 0.11, 6.593], [8.681, 10.206, 11.061], [5.887, 3.505, 14.721], [3.449, 1.799, 20.84], [0.252, 9.814, 21.063], [4.822, 9.342, 12.626], [1.792, 2.91, 7.93], [9.182, 0.542, 6.281], [5.511, 5.856, 11.294], [8.704, 2.088, 9.506], [9.522, 5.233, 7.691], [6.334, 7.152, 11.869], [2.068, 2.455, 10.658], [10.381, 8.952, 9.027], [7.81, 1.194, 6.778], [5.103, 0.162, 6.814], [3.623, 8.076, 7.36], [10.304, 1.919, 9.378], [3.263, 1.097, 12.799], [5.194, 0.178, 8.422], [0.514, 9.245, 5.757], [6.644, 5.122, 7.365], [0.252, 3.848, 5.865], [9.777, 5.136, 6.104], [3.44, 10.128, 12.158], [1.145, 2.55, 13.164], [8.309, 4.967, 5.382], [5.832, 5.263, 18.953], [5.406, 8.398, 22.899], [5.408, 5.679, 22.715], [1.91, 6.933, 24.296], [1.909, 5.68, 22.715], [10.384, 1.357, 15.183], [9.074, 6.063, 20.624], [5.404, 1.678, 24.288], [7.226, 9.965, 21.016], [3.655, 0.385, 24.653], [1.295, 1.365, 18.749], [7.156, 9.516, 23.185], [0.157, 4.27, 23.202], [1.904, 3.153, 22.906], [10.213, 0.358, 17.285], [7.153, 2.825, 24.722], [8.903, 1.678, 24.291], [8.906, 3.156, 22.91], [5.667, 2.332, 19.928], [5.21, 0.136, 20.483], [6.93, 8.203, 17.266], [7.155, 8.079, 24.718], [1.9, 0.429, 22.701], [8.91, 5.684, 22.721], [8.903, 0.431, 22.702], [1.908, 8.4, 22.898], [6.258, 4.591, 11.881], [0.154, 2.824, 24.724], [5.405, 0.427, 22.701], [7.142, 4.702, 21.103], [3.656, 4.268, 23.195], [1.824, 0.548, 20.616], [1.492, 4.385, 19.013], [10.488, 3.136, 19.357], [3.658, 8.081, 24.717], [1.73, 5.696, 20.469], [5.56, 6.257, 20.578], [7.242, 3.78, 19.292], [9.155, 10.093, 18.904], [7.362, 7.252, 20.612], [5.407, 6.932, 24.297], [3.492, 6.789, 20.171], [8.29, 0.361, 16.335], [8.449, 2.306, 19.981], [7.153, 0.383, 24.658], [3.66, 5.636, 24.67], [3.492, 9.685, 21.068], [3.877, 2.863, 18.328], [2.149, 2.639, 15.716], [3.657, 9.516, 23.181], [0.035, 4.468, 21.103], [3.845, 4.352, 20.852], [7.157, 5.636, 24.675], [9.746, 2.339, 17.607], [8.907, 8.402, 22.907], [6.504, 0.07, 18.734], [9.098, 0.574, 20.684], [5.407, 3.152, 22.903], [0.164, 5.637, 24.678], [1.903, 1.678, 24.289], [9.0, 4.736, 18.987], [2.729, 1.334, 17.138], [7.462, 8.756, 19.111], [0.289, 6.969, 20.754], [0.158, 9.518, 23.183], [0.152, 0.383, 24.658], [8.909, 6.935, 24.303], [5.591, 1.483, 17.769], [7.156, 4.27, 23.2], [4.155, 7.279, 17.174], [3.654, 2.826, 24.718], [0.161, 8.081, 24.717], [4.758, 4.76, 15.857], [9.866, 5.506, 12.512], [1.573, 5.385, 12.622], [3.532, 3.605, 12.563], [5.652, 8.187, 15.793], [1.62, 10.293, 16.811], [3.965, 0.274, 18.745], [0.265, 1.838, 20.933], [10.074, 10.158, 11.912], [3.405, 8.306, 18.751], [9.972, 8.81, 16.452], [3.54, 5.482, 14.431], [10.29, 7.043, 17.283], [6.556, 2.814, 12.841], [8.282, 3.624, 13.257], [8.444, 2.881, 15.681], [8.628, 10.07, 14.509], [2.104, 9.256, 12.407], [7.472, 1.16, 13.989], [6.089, 6.21, 15.428], [6.732, 3.093, 17.397], [10.403, 3.989, 14.969], [4.529, 0.975, 16.25]]}, "run_times": ["melt and quench of 2 cells with the learned potential PET-MAD, 64 runs (167 atoms): 2,121 to 5,614 s each on 4 vCPUs (AMD EPYC, Intel Xeon).", "r²SCAN relaxation, 128 runs (167 atoms): 525 to 2,650 s each on 16 vCPUs (AMD EPYC, Intel Xeon).", "HSE06 single point, 4 runs (167 atoms): 605 to 1,013 s each on 16 vCPUs (AMD EPYC)."]}